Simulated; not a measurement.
{"formula": "RbNaAuAs", "space_group": "P2_1/m", "property": "orbital make-up of the electronic states", "method": {"name": "r²SCAN+rVV10, with Löwdin's projections of the states", "program": "our DFT code", "known_error": "In our tests on 61 crystals, our DFT code and VASP agreed within 0.05 eV on a centre and 1 point on a share nine times in ten, but another choice of orbitals often changes a share by 10 to 60% of itself, and typically moves a centre by 0.1 eV, or by 0.3 for an early metal's d and 0.7 for a metal's p."}, "notes": ["Our DFT code projects the states on free atoms' orbitals, made orthogonal by Löwdin's method, and our own script averages over energy, so counts and shares are approximate.", "A shell's centre is the mean energy of the middle 80% of its filled states, over all its element's atoms, and its marks are the means around their 10% and 90% points. Its count includes its share of the bonds, so a formally empty shell has one too.", "Energies are from the valence-band top, and states are counted down to −12 eV, or −17 for Rb 4p, As 4s and As 4p. A shell may have gaps between its marks, so its centre is a mean and needn't be a level. Weight in a distant band can pull a mark far out, and the centre too.", "The shares of the highest filled and the lowest empty state are means over any states that are degenerate with them. Those within 0.3 eV can differ, since a flatter band nearby can outweigh that state.", "These states are calculated without spin–orbit coupling, which would split Au 5d and Rb 4p.", "The remaining notes are on the crystal's structure and ground state.", "With spin–orbit coupling a gap in r²SCAN+rVV10 is usually too narrow, so it needn't be nearer the real one than the gap without."], "caution": "Some of these results are doubtful; see the notes after them.", "structure": {"cell": {"a": 5.86, "b": 5.835, "c": 6.586, "beta": 105.74}, "sites": [["Rb", "2e", 0.4469, 0.25, 0.8282], ["Na", "2e", 0.8245, 0.25, 0.5185], ["Au", "2a", 0, 0, 0], ["As", "2e", 0.2249, 0.25, 0.2983]], "relaxed_in": "r²SCAN+rVV10", "starting_structure": "a calculated one from the Open Quantum Materials Database"}, "values": {"filled_shells": {"Rb 4p": {"electrons_per_atom": 6.0, "centre_eV": -12.01, "lower_mark_eV": -12.3, "upper_mark_eV": -11.7}, "Au 5d": {"electrons_per_atom": 9.7, "centre_eV": -4.0, "lower_mark_eV": -5.1, "upper_mark_eV": -2.7}, "As 4s": {"electrons_per_atom": 1.8, "centre_eV": -10.03, "lower_mark_eV": -11.0, "upper_mark_eV": -5.9}, "As 4p": {"electrons_per_atom": 4.4, "centre_eV": -1.71, "lower_mark_eV": -4.7, "upper_mark_eV": -0.4}}, "shares_within_0.3_eV_of_the_valence_band_top_percent": {"As 4p": 68, "Au 5d": 18, "the rest": 13}, "shares_within_0.3_eV_of_the_conduction_band_bottom_percent": {"As 4p": 8, "Au 5d": 1, "As 4s": 1, "the rest": 90}, "shares_of_the_highest_filled_state_percent": {"Au 5d": 44, "As 4p": 34, "the rest": 22}, "shares_of_the_lowest_empty_state_percent": {"As 4p": 3, "the rest": 97}}, "ground_state": {"method": "r²SCAN+rVV10", "program": "our DFT code", "energy_above_hull_meV_per_atom": 32, "magnetic_order": "none"}, "notes_on_the_results": {"notes": ["The highest energy at which Rb 4p holds most of the states is −11.71 eV, and the next band begins 0.70 eV above that.", "The rest of the states lies in shells that aren't named, such as most elements' outer s, or in no orbital, as between the atoms. At the conduction-band bottom it is so large that the named shells are a poor description. Most metals' empty p shells aren't projected on, so their neighbours' counts and shares take in part of that weight.", "The remaining notes are on the crystal's structure and ground state.", "At its size, the gap in r²SCAN+rVV10 is typically 20 to 40% too narrow, by our tests, and can be under half the real one."]}, "run_times": {"this_property": ["Our DFT code, r²SCAN+rVV10 single point with density of states (8 atoms, 5×5×5 k-mesh, 900-point k-mesh for the density of states): 31 s on 16 vCPUs (Intel Xeon)."]}}